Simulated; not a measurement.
{"formula": "YAg2SbS4", "space_group": "P2/m", "property": "dielectric response", "method": {"name": "r²SCAN perturbation theory, at 0 K", "program": "dft", "known_error": "In our tests against measurements, in r²SCAN, electronic permittivities over 5, in transition metals' compounds, were typically 16% too high (12 crystals)."}, "notes": ["In our tests on crystals that have gaps under 1.5 eV and no Pb or Bi, the electronic permittivity was up to 40% off.", "The indices and the reflectance, at normal incidence, hold well below the gap and above the vibrations, and the polarisability is by Clausius and Mossotti's relation. A single permittivity is a mean over directions, and the single index and the reflectance follow from the mean electronic permittivity. The principal indices are listed lowest first, and the birefringence is their spread.", "Tensors have x along a and y in the plane of a and b, and a Born tensor is that of the atom at its site's listed position, with a row for each direction of the field. An element's sites are numbered in the structure's order.", "The listed frequencies are harmonic, at Γ and transverse, with each degenerate set given once, and a negative one is imaginary. Stability away from Γ wasn't calculated.", "The values leave out spin–orbit coupling.", "The remaining notes are on the crystal's structure and ground state.", "r²SCAN puts Cu's and Ag's filled d levels too high, so such a compound's gap is typically 0.6 to 1.1 eV too narrow, and can close."], "caution": "Some of these results are doubtful; see the notes after them.", "structure": {"cell": {"a": 6.645, "b": 3.972, "c": 6.937, "beta": 110.98}, "sites": [["Ag", "1a", 0, 0, 0], ["Ag", "1f", 0, 0.5, 0.5], ["Y", "1e", 0.5, 0.5, 0], ["Sb", "1g", 0.5, 0, 0.5], ["S", "2m", 0.259, 0, 0.7496], ["S", "2n", 0.2531, 0.5, 0.2466]], "relaxed_in": "r²SCAN", "starting_structure": "a calculated one from the Alexandria database"}, "values": {"static_permittivity": null, "electronic_permittivity": 11.7, "ionic_permittivity": null, "refractive_index": 3.42, "principal_refractive_indices": [3.116, 3.541, 3.581], "birefringence": 0.465, "reflectance_below_the_gap": 0.3, "electronic_polarisability_Å3_per_formula_unit": 31.9, "static_permittivity_tensor": null, "electronic_permittivity_tensor": [[9.94, 0, -0.77], [0, 12.8, 0], [-0.77, 0, 12.3]], "born_charges_e": [{"site": "Ag1", "mean": 1.93, "tensor": [[1.84, 0, 0.01], [0, 1.71, 0], [0.07, 0, 2.24]]}, {"site": "Ag2", "mean": 1.52, "tensor": [[1.9, 0, 0.08], [0, 1.59, 0], [0.02, 0, 1.06]]}, {"site": "Y", "mean": 3.73, "tensor": [[2.16, 0, -0.71], [0, 4.02, 0], [-0.58, 0, 5.02]]}, {"site": "Sb", "mean": 5.57, "tensor": [[3.94, 0, -1.19], [0, 7.31, 0], [-1.24, 0, 5.47]]}, {"site": "S1", "mean": -3.01, "tensor": [[-2.77, 0, 1.12], [0, -2.81, 0], [0.82, 0, -3.45]]}, {"site": "S2", "mean": -3.37, "tensor": [[-2.15, 0, -0.21], [0, -4.5, 0], [0.04, 0, -3.45]]}], "infrared_active_frequencies_cm-1": [-33, 33, 37, 46, 50, 59, 66, 83, 112, 119, 144, 188, 203, 233, 240], "permittivity_that_each_adds": null, "other_optical_frequencies_cm-1": [185, 192, 201, 203, 243, 283], "highest_polar_longitudinal_frequency_cm-1": 275}, "ground_state": {"method": "r²SCAN", "program": "dft", "energy_above_hull_meV_per_atom": 53, "magnetic_order": "none"}, "notes_on_the_results": {"notes": ["The least direct gap is only 1.21 eV in r²SCAN, whose gaps are usually too narrow, so the electronic permittivity and the figures that grow with it may be too large. In our tests r²SCAN's ε∞ was 7% above measurement in GaAs, but 29% in Cu₂O, whose band edge has d states.", "The static permittivity is too unsure to count as a result. A vibration at Γ is imaginary, at 33i cm⁻¹, so in r²SCAN the crystal would distort, unless zero-point motion or heat holds it. The ions' response holds only at a minimum. Moving the atoms along the vibration at 33i cm⁻¹ would lower the space group to P2. From the electrons and the real vibrations alone, the static permittivity would be 32.5 along b, and from 30.0 to 180 in the plane of a and c, with a mean of 81.0. That leaves out a polar vibration that came out imaginary or at zero, so a real crystal's value may be far higher for a field along that vibration's dipole.", "The lowest optical vibration's kinetic energy is 47% Sb and 39% S, and the highest one's 100% S.", "By site, the lowest vibration's kinetic energy is 47% Sb and 36% S2.", "The structure's symmetry forbids piezoelectricity."]}, "run_times": {"this_property": ["r²SCAN DFPT Γ-point phonons, permittivity and Born charges with their ground state (8 atoms, 140 k-points, 576-point k-mesh for the density and further k-points of its own for the field's response): 2.1 min on 16 vCPUs (Intel Xeon).", "r²SCAN DFPT Γ-point phonons with their ground state (8 atoms, 560 k-points): 2.0 min on 16 vCPUs (Intel Xeon).", "Together these used 66 vCPU-minutes."]}}